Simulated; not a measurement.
{"series": "XPS lines: interstitial C in a stack of SiO₂ on the polar faces of 4H-SiC, by its depth at interface 2, the C face, (000-1), of 4H-SiC under SiO₂", "what_changes": "its depth. The atom with the hole differs too, as each member says", "about": "These values are gathered from the members' own records, and the series may have further members that aren't given here. A pair of members is compared in the methods that have both. The methods disagree on it if two put it in opposite orders, each by more than any stated margin, and it's otherwise too close to tell if one is within that margin. Signs are counted likewise. A percentage is null where the mean size is within the margin. Agreement between methods doesn't show that they're right.", "quantities": [{"quantity": "the change that the defect makes in an atom's Si 2p binding energy, in eV, with the defect in charge 0", "methods_and_checks": ["XPS binding energies by ΔSCF in VASP 6.6.1, with plane waves to 420 eV and PAW potentials, in the screened hybrid HSE06, the meta-GGA r²SCAN and the GGA PBEsol, each self-consistent. A binding energy is the total energy with one core electron taken from one atom, less the ground state's, with the atoms held. The valence electrons relax about the hole. The hole is spherical and has no spin, and the other core electrons are frozen, so there are no multiplets, spin–orbit splittings, satellites or widths. The structures were relaxed beforehand in our DFT code's HSE06. The runs have the one k-point (¼, ¼, ¼). The electron leaves the cell, and the hole's periodic images are removed by this study's own solution of Komsa and Pasquarello's model, with the layers' calculated optical permittivities. That leaves a lone hole at its nearest interface, with the thick layer on each side going on for ever, and with any layer of under 8.5 Å between them as it is. No layer has free carriers. The defect has the lowest form that a search found near its site, from starts that were built by rule or proposed by learned potentials. It's named as it was built, and its bonds show what it became. Only a few of the added and near atoms have a hole. Most near ones were picked for a bond to an added atom or for the largest change of their potential in our DFT code, so they aren't typical. Each charge has the spin that a search for lower electronic states found in our DFT code, and keeps it with the hole. Of the charges that stayed at the defect, those given are up to three that HSE06 has lowest as the Fermi level crosses the gap of 4H-SiC, with the one at its top, and the neutral one of a bare O vacancy. None under −4 was tried, and those over +4 only for some impurities and added protons. The defect's own images are removed by that model too, with static permittivities, and its cell is lined up with the clean stack at the far atoms. Each binding energy is calculated as a difference from the same line in a gas, and put on an absolute scale by the measured Si 2p at 107.3 eV in SiH₄ (as given in Ozaki, arXiv:1607.05544, 2016). A shift uses no measured value. The valence edge of 4H-SiC is its bulk's, at the layer's middle in the clean stack, in each functional's own bands, and a crystal's includes spin–orbit coupling. Its distance from this cell's last filled level is our DFT code's, with r²SCAN's for PBEsol. A measurement from the Fermi level is higher by that level's height over the edge. Against measurements, this study's HSE06 values (r²SCAN's at metals) were off on average by 0.32 eV (28.4%) in 55 shifts of atoms at interfaces or defects (with the right sign in 50 of the 51 of 0.3 eV or more), 0.33 eV (12.1%) in 16 shifts between layers (with the right sign in 16 of the 16 of 0.3 eV or more) and 0.42 eV (42% of a typical shift of 1 eV) in 38 lines counted from another element's or from a metal's Fermi level. Our marks are 25% with nine right signs in ten for each of the first two groups, and 0.5 eV for the third. By those, the first misses. Without GeO₂'s values, whose miss led us to change Ge's PAW file, the first group was 0.29 eV (26.6%) off, and the first misses. 49 more measured values have no calculated one. A measured peak's assignment to a bonding is itself often inferred, and some were measured on another shell, as Ga's and Ge's 3d. Of the shifts in the first two groups, Si's 36 were 0.20 eV (10.8%) off. As a test of the frozen core, HSE06's shifts between gas molecules were set against all-electron ΔSCF in PySCF: Si 2p was, on average over 5 shifts, 0.26 eV (12%) too large. Each value is one atom's, in one small model, and atoms of one bonding differ by a few tenths of an eV in a glass. The core is frozen but for the hole."], "members": [{"member": "interstitial C, 2.2 Å into the amorphous SiO₂ from interface 2: Si196, bonded to the added C, with bonds to two C and two O", "note": "With the defect in charge 0, O228 lies 1.7 Å from its own site in the clean stack.", "HSE06": -0.63, "r²SCAN": -0.67, "PBEsol": -0.62}, {"member": "interstitial C, 2.4 Å into the 4H-SiC from interface 2: Si17, 2.2 Å from the defect's centre, with bonds to three C and one O", "HSE06": 0.76, "r²SCAN": 0.77, "PBEsol": 0.71}, {"member": "interstitial C, 6.1 Å into the 4H-SiC from interface 2: Si53, 2.6 Å from the defect's centre, with bonds to four C", "HSE06": -0.45, "r²SCAN": -0.46, "PBEsol": -0.45}], "agreement": {"margin": 0.1, "all methods": {"on_each_member's_sign": {"agree": 3, "disagree": 0}, "on_each_pair's_order": {"agree": 3, "disagree": 0}}, "r²SCAN against HSE06": {"on_each_member's_sign": {"agree": 3, "disagree": 0}, "on_each_pair's_order": {"agree": 3, "disagree": 0}, "mean_difference": -0.0133, "mean_absolute_difference_as_percent_of_the_mean_size": 3.3, "mean_absolute_difference_in_changes_between_members_as_percent_of_their_mean_size": 3.6}, "PBEsol against HSE06": {"on_each_member's_sign": {"agree": 3, "disagree": 0}, "on_each_pair's_order": {"agree": 3, "disagree": 0}, "mean_difference": -0.0133, "mean_absolute_difference_as_percent_of_the_mean_size": 3.3, "mean_absolute_difference_in_changes_between_members_as_percent_of_their_mean_size": 4.3}}}, {"quantity": "the change that the defect makes in an atom's Si 2p binding energy, in eV, with the defect in charge +2", "methods_and_checks": ["XPS binding energies by ΔSCF in VASP 6.6.1, with plane waves to 420 eV and PAW potentials, in the screened hybrid HSE06, the meta-GGA r²SCAN and the GGA PBEsol, each self-consistent. A binding energy is the total energy with one core electron taken from one atom, less the ground state's, with the atoms held. The valence electrons relax about the hole. The hole is spherical and has no spin, and the other core electrons are frozen, so there are no multiplets, spin–orbit splittings, satellites or widths. The structures were relaxed beforehand in our DFT code's HSE06. The runs have the one k-point (¼, ¼, ¼). The electron leaves the cell, and the hole's periodic images are removed by this study's own solution of Komsa and Pasquarello's model, with the layers' calculated optical permittivities. That leaves a lone hole at its nearest interface, with the thick layer on each side going on for ever, and with any layer of under 8.5 Å between them as it is. No layer has free carriers. The defect has the lowest form that a search found near its site, from starts that were built by rule or proposed by learned potentials. It's named as it was built, and its bonds show what it became. Only a few of the added and near atoms have a hole. Most near ones were picked for a bond to an added atom or for the largest change of their potential in our DFT code, so they aren't typical. Each charge has the spin that a search for lower electronic states found in our DFT code, and keeps it with the hole. Of the charges that stayed at the defect, those given are up to three that HSE06 has lowest as the Fermi level crosses the gap of 4H-SiC, with the one at its top, and the neutral one of a bare O vacancy. None under −4 was tried, and those over +4 only for some impurities and added protons. The defect's own images are removed by that model too, with static permittivities, and its cell is lined up with the clean stack at the far atoms. Each binding energy is calculated as a difference from the same line in a gas, and put on an absolute scale by the measured Si 2p at 107.3 eV in SiH₄ (as given in Ozaki, arXiv:1607.05544, 2016). A shift uses no measured value. The valence edge of 4H-SiC is its bulk's, at the layer's middle in the clean stack, in each functional's own bands, and a crystal's includes spin–orbit coupling. Its distance from this cell's last filled level is our DFT code's, with r²SCAN's for PBEsol. A measurement from the Fermi level is higher by that level's height over the edge. Against measurements, this study's HSE06 values (r²SCAN's at metals) were off on average by 0.32 eV (28.4%) in 55 shifts of atoms at interfaces or defects (with the right sign in 50 of the 51 of 0.3 eV or more), 0.33 eV (12.1%) in 16 shifts between layers (with the right sign in 16 of the 16 of 0.3 eV or more) and 0.42 eV (42% of a typical shift of 1 eV) in 38 lines counted from another element's or from a metal's Fermi level. Our marks are 25% with nine right signs in ten for each of the first two groups, and 0.5 eV for the third. By those, the first misses. Without GeO₂'s values, whose miss led us to change Ge's PAW file, the first group was 0.29 eV (26.6%) off, and the first misses. 49 more measured values have no calculated one. A measured peak's assignment to a bonding is itself often inferred, and some were measured on another shell, as Ga's and Ge's 3d. Of the shifts in the first two groups, Si's 36 were 0.20 eV (10.8%) off. As a test of the frozen core, HSE06's shifts between gas molecules were set against all-electron ΔSCF in PySCF: Si 2p was, on average over 5 shifts, 0.26 eV (12%) too large. Each value is one atom's, in one small model, and atoms of one bonding differ by a few tenths of an eV in a glass. The core is frozen but for the hole."], "members": [{"member": "interstitial C, 1.9 Å into the amorphous SiO₂ from interface 2: Si196, 2.5 Å from the defect's centre, with bonds to three O and one C", "HSE06": 2.39}, {"member": "interstitial C, 2.3 Å into the 4H-SiC from interface 2: Si17, 2.2 Å from the defect's centre, with bonds to three C and one O", "HSE06": 2.24, "r²SCAN": 2.2, "PBEsol": 2.02}, {"member": "interstitial C, 5.3 Å into the 4H-SiC from interface 2: Si53, bonded to the added C, with bonds to four C"}]}, {"quantity": "the change that the defect makes in an atom's Si 2p binding energy, in eV, with the defect in charge −1", "methods_and_checks": ["XPS binding energies by ΔSCF in VASP 6.6.1, with plane waves to 420 eV and PAW potentials, in the screened hybrid HSE06, the meta-GGA r²SCAN and the GGA PBEsol, each self-consistent. A binding energy is the total energy with one core electron taken from one atom, less the ground state's, with the atoms held. The valence electrons relax about the hole. The hole is spherical and has no spin, and the other core electrons are frozen, so there are no multiplets, spin–orbit splittings, satellites or widths. The structures were relaxed beforehand in our DFT code's HSE06. The runs have the one k-point (¼, ¼, ¼). The electron leaves the cell, and the hole's periodic images are removed by this study's own solution of Komsa and Pasquarello's model, with the layers' calculated optical permittivities. That leaves a lone hole at its nearest interface, with the thick layer on each side going on for ever, and with any layer of under 8.5 Å between them as it is. No layer has free carriers. The defect has the lowest form that a search found near its site, from starts that were built by rule or proposed by learned potentials. It's named as it was built, and its bonds show what it became. Only a few of the added and near atoms have a hole. Most near ones were picked for a bond to an added atom or for the largest change of their potential in our DFT code, so they aren't typical. Each charge has the spin that a search for lower electronic states found in our DFT code, and keeps it with the hole. Of the charges that stayed at the defect, those given are up to three that HSE06 has lowest as the Fermi level crosses the gap of 4H-SiC, with the one at its top, and the neutral one of a bare O vacancy. None under −4 was tried, and those over +4 only for some impurities and added protons. The defect's own images are removed by that model too, with static permittivities, and its cell is lined up with the clean stack at the far atoms. Each binding energy is calculated as a difference from the same line in a gas, and put on an absolute scale by the measured Si 2p at 107.3 eV in SiH₄ (as given in Ozaki, arXiv:1607.05544, 2016). A shift uses no measured value. The valence edge of 4H-SiC is its bulk's, at the layer's middle in the clean stack, in each functional's own bands, and a crystal's includes spin–orbit coupling. Its distance from this cell's last filled level is our DFT code's, with r²SCAN's for PBEsol. A measurement from the Fermi level is higher by that level's height over the edge. Against measurements, this study's HSE06 values (r²SCAN's at metals) were off on average by 0.32 eV (28.4%) in 55 shifts of atoms at interfaces or defects (with the right sign in 50 of the 51 of 0.3 eV or more), 0.33 eV (12.1%) in 16 shifts between layers (with the right sign in 16 of the 16 of 0.3 eV or more) and 0.42 eV (42% of a typical shift of 1 eV) in 38 lines counted from another element's or from a metal's Fermi level. Our marks are 25% with nine right signs in ten for each of the first two groups, and 0.5 eV for the third. By those, the first misses. Without GeO₂'s values, whose miss led us to change Ge's PAW file, the first group was 0.29 eV (26.6%) off, and the first misses. 49 more measured values have no calculated one. A measured peak's assignment to a bonding is itself often inferred, and some were measured on another shell, as Ga's and Ge's 3d. Of the shifts in the first two groups, Si's 36 were 0.20 eV (10.8%) off. As a test of the frozen core, HSE06's shifts between gas molecules were set against all-electron ΔSCF in PySCF: Si 2p was, on average over 5 shifts, 0.26 eV (12%) too large. Each value is one atom's, in one small model, and atoms of one bonding differ by a few tenths of an eV in a glass. The core is frozen but for the hole."], "members": [{"member": "interstitial C, 1.8 Å into the amorphous SiO₂ from interface 2: Si196, 2.4 Å from the defect's centre, with bonds to three O and one C", "HSE06": -1.17, "PBEsol": -1.08}, {"member": "interstitial C, 2.2 Å into the 4H-SiC from interface 2: Si17, bonded to the added C, with bonds to four C and one O", "HSE06": -0.16, "r²SCAN": -0.13, "PBEsol": -0.16}]}, {"quantity": "the added atom's C 1s binding energy from the valence edge of 4H-SiC, in eV, with the defect in charge 0", "methods_and_checks": ["XPS binding energies by ΔSCF in VASP 6.6.1, with plane waves to 420 eV and PAW potentials, in the screened hybrid HSE06, the meta-GGA r²SCAN and the GGA PBEsol, each self-consistent. A binding energy is the total energy with one core electron taken from one atom, less the ground state's, with the atoms held. The valence electrons relax about the hole. The hole is spherical and has no spin, and the other core electrons are frozen, so there are no multiplets, spin–orbit splittings, satellites or widths. The structures were relaxed beforehand in our DFT code's HSE06. The runs have the one k-point (¼, ¼, ¼). The electron leaves the cell, and the hole's periodic images are removed by this study's own solution of Komsa and Pasquarello's model, with the layers' calculated optical permittivities. That leaves a lone hole at its nearest interface, with the thick layer on each side going on for ever, and with any layer of under 8.5 Å between them as it is. No layer has free carriers. The defect has the lowest form that a search found near its site, from starts that were built by rule or proposed by learned potentials. It's named as it was built, and its bonds show what it became. Only a few of the added and near atoms have a hole. Most near ones were picked for a bond to an added atom or for the largest change of their potential in our DFT code, so they aren't typical. Each charge has the spin that a search for lower electronic states found in our DFT code, and keeps it with the hole. Of the charges that stayed at the defect, those given are up to three that HSE06 has lowest as the Fermi level crosses the gap of 4H-SiC, with the one at its top, and the neutral one of a bare O vacancy. None under −4 was tried, and those over +4 only for some impurities and added protons. The defect's own images are removed by that model too, with static permittivities, and its cell is lined up with the clean stack at the far atoms. Each binding energy is calculated as a difference from the same line in a gas, and put on an absolute scale by the measured C 1s at 290.91 eV in CH₄ (as given in Huang, J. Chem. Theory Comput., 20, 7990, 2024). A shift uses no measured value. The valence edge of 4H-SiC is its bulk's, at the layer's middle in the clean stack, in each functional's own bands, and a crystal's includes spin–orbit coupling. Its distance from this cell's last filled level is our DFT code's, with r²SCAN's for PBEsol. A measurement from the Fermi level is higher by that level's height over the edge. Against measurements, this study's HSE06 values (r²SCAN's at metals) were off on average by 0.32 eV (28.4%) in 55 shifts of atoms at interfaces or defects (with the right sign in 50 of the 51 of 0.3 eV or more), 0.33 eV (12.1%) in 16 shifts between layers (with the right sign in 16 of the 16 of 0.3 eV or more) and 0.42 eV (42% of a typical shift of 1 eV) in 38 lines counted from another element's or from a metal's Fermi level. Our marks are 25% with nine right signs in ten for each of the first two groups, and 0.5 eV for the third. By those, the first misses. Without GeO₂'s values, whose miss led us to change Ge's PAW file, the first group was 0.29 eV (26.6%) off, and the first misses. 49 more measured values have no calculated one. A measured peak's assignment to a bonding is itself often inferred, and some were measured on another shell, as Ga's and Ge's 3d. As a test of the frozen core, HSE06's shifts between gas molecules were set against all-electron ΔSCF in PySCF: C 1s was, on average over 6 shifts, 0.09 eV (2%) off, mostly too large. Each value is one atom's, in one small model, and atoms of one bonding differ by a few tenths of an eV in a glass. The core is frozen but for the hole."], "members": [{"member": "interstitial C, 2.4 Å into the 4H-SiC from interface 2: C283, added, with bonds to two C and one Si", "HSE06": 282.68, "r²SCAN": 282.9, "PBEsol": 283.25}, {"member": "interstitial C, 6.1 Å into the 4H-SiC from interface 2: C283, added, with bonds to two Si and one C", "HSE06": 281.17, "r²SCAN": 281.45, "PBEsol": 281.85}], "agreement": {"margin": 0.1, "all methods": {"on_each_member's_sign": {"agree": 2, "disagree": 0}, "on_each_pair's_order": {"agree": 1, "disagree": 0}}, "r²SCAN against HSE06": {"on_each_member's_sign": {"agree": 2, "disagree": 0}, "on_each_pair's_order": {"agree": 1, "disagree": 0}, "mean_difference": 0.25, "mean_absolute_difference_as_percent_of_the_mean_size": 0.1, "mean_absolute_difference_in_changes_between_members_as_percent_of_their_mean_size": 4.0}, "PBEsol against HSE06": {"on_each_member's_sign": {"agree": 2, "disagree": 0}, "on_each_pair's_order": {"agree": 1, "disagree": 0}, "mean_difference": 0.625, "mean_absolute_difference_as_percent_of_the_mean_size": 0.2, "mean_absolute_difference_in_changes_between_members_as_percent_of_their_mean_size": 7.3}}}]}